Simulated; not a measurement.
{"reaction": "[Ni(H₂O)₆]²⁺ + SO₃²⁻ ⇌ [Ni(SO₃)(H₂O)₅] + H₂O", "what": "Binding of SO₃²⁻, to give Ni(II) with 1 × sulfite, at a net charge of 0", "ligand": {"name": "sulfite", "as_a_neutral_molecule": "H₂SO₃", "SMILES_without_its_movable_protons,_and_with_its_donors_numbered": "[O-:1][S:4]([O-:2])=[O:3]"}, "about": "An equilibrium in water at 25 °C and infinite dilution, of the sort that decides what wet etches, cleans and polishes dissolve and keep in solution. A complex here has one central atom, and is given in its lowest form found, with whatever number of bound waters that has. Ions and ligands are crossed to fill series, so many of these species would really precipitate, polymerise or react further, or form too slowly to be seen, and none of that is considered.", "series": ["Binding of SO₃²⁻, to give M(II) with 1 × sulfite, at a net charge of 0", "Binding of L, with a charge of −2, to give Ni(II) with 1 × L, at a net charge of 0", "Binding of SO₃²⁻, to give Ni(II) with n × sulfite, at a net charge of +2 − 2n"], "method": {"solvent": "There are two models of the water, both inside a continuum. The fuller one gives each solute 12 explicit outer waters, beyond any that are bound to its centre. The other has no outer waters. The continuum has no hydrogen bonds, and hydrates small or highly charged ions too weakly, so without outer waters a reaction that neutralises charge is often too favourable by many powers of ten.", "structures": "The learned potential OrbMol-v2, with a cheap continuum and corrections from DFT, searched the number of bound waters, the donors, the protons' places, the shape and the conformation. The lowest forms were then relaxed in B3LYP-D4 by PySCF, in C-PCM water with SMD's radii, with def2-SVP on H to F, def2-TZVP on heavier atoms (less the main groups' f functions), and diffuse functions on N, chalcogens and halogens. They were ranked by their free energy in ωB97M-V, the main method, less 8 kJ/mol for each bound water, which is our estimate of its gain from outer waters. The lowest was given outer waters, as were any close second and any likely form with one or two more bound waters, which may last only among outer ones. The lowest of those was then taken, by that method and the potential's vibrations, or by DFT's own where those were in doubt. It's used in every method. The model with no outer waters uses the form from which that cluster was begun, which needn't be its own lowest. Except under its clusters, a species is described below as it is with no outer waters.", "outer_waters": "The learned potential searched about 250 arrangements of the outer waters on that form, and B3LYP-D4 relaxed the whole of the likeliest cluster in which the solute keeps its protons and ligands. Its vibrations are from one-sided differences of DFT's forces, less the potential's estimate of their anharmonic error. A solute X has the chemical potential of X(H₂O)₁₂, less that of (H₂O)₁₂ at a twelfth of the liquid's concentration. One minimum so stands for the liquid's many arrangements. Bound waters may come off as it relaxes, which leaves more than 12 outer ones, and those further ones are subtracted at water's own chemical potential. The solute's conformation isn't searched again among the waters, so it may keep an inner hydrogen bond that they would really open. A free ligand, or an ion with only water's ligands, usually has the mean of two or three independent searches. Any CCSD(T) value with outer waters is ωB97M-V's, plus what CCSD(T) changes in the reaction without them, in which each proton is for this counted as H₃O⁺ less H₂O. There is none if a species has another form among the waters.", "free_energies": "All methods share the terms for nuclear motion: a rigid rotor with B3LYP-D4's unscaled harmonic vibrations, from differences of its forces, with Grimme's free-rotor entropy for modes under about 100 cm⁻¹. Small imaginary wavenumbers, which waters' nearly free turns often give, count as real. The terms include the spin's multiplicity and the symmetry number, which for a complex and its clusters is that of its donors on the nearest ideal polyhedron, halved if it's chiral and its ligand isn't. A linear complex has the whole molecule's, if that is larger. Other forms, conformers and orbital degeneracy aren't counted. Solutes are at 1 mol/L, and water is the pure liquid.", "energies": "Final energies are single points by PySCF, in the def2-TZVPD basis with density fitting, in SMD's continuum of water at 25 °C, with SMD18's radii for Br and I and at least 2 Å for each metal. Elements past Kr have def2's scalar-relativistic core potentials, and there is no other relativity, no spin–orbit coupling and no counterpoise correction. The second continuum is C-PCM, with 1.2 times the van der Waals radii (1.32 Å for H, and at least 2.4 Å for metals) and no surface tensions. The values in a vacuum are on the same structures. There most ions with two or more negative charges don't bind their last electrons, which only the basis holds in. Open shells are unrestricted. Several fillings of the centre's open shell were tried where its levels lie close.", "water": "With outer waters, a water molecule's chemical potential is the step from (H₂O)₁₂ to (H₂O)₁₃, by the means of about 16 searches of each. Without them, it's that of one molecule in the continuum, at 55.34 mol/L.", "properties": "Charges, spins and Wiberg's bond orders are of ωB97M-V's orbitals in SMD, in intrinsic atomic orbitals that are built on the free atoms' Hartree–Fock orbitals. The frontier levels are that calculation's too, where the lowest empty one is often a diffuse state, and the dipole is about the centre of mass.", "tests": "Of 464 species that were searched again with twice the starts, 13 came out over 14 kJ/mol lower with outer waters, which is 2.5 powers of ten in a constant, and 13 as much higher. The largest fall was 25 kJ/mol. Of 925 searches of outer waters on ions that had several, 1 ended over 25 kJ/mol above their middle one, or the lower of two. Such a stray is left out, but wouldn't be noticed in a complex with a ligand, which nearly always has only one. In 189 reactions with no outer waters, ωB97M-V/def2-QZVPPD was 2.9 kJ/mol from the main method on average (4.2% of their free energies' mean size). In 189 reactions with no outer waters, ωB97M-V by Psi4 was 0.9 kJ/mol from the main method on average (1.3% of their free energies' mean size).", "runs": "The runs below include those on rival forms, whose warnings needn't apply to the forms that are used."}, "results": [{"model": "with 12 outer waters", "equation": "[Ni(H₂O)₆]²⁺ + SO₃²⁻ ⇌ [Ni(SO₃)(H₂O)₅] + H₂O", "known_error": "Against 553 binding constants that were measured, or follow from measured constants, ωB97M-V's values with 12 outer waters were 2.5 powers of ten off on average (50% of their mean size), with a mean error of +1.8. The other methods' average misses were: PBE0-D3(BJ) 3.3, r²SCAN-D4 2.9, CCSD(T) 2.5 (on 131). Between like-charged cases that differ only in the ion or the ligand, the 2741 changes were off by 67% of their measured mean size, and 92% of the 1754 of a power of ten or more had the right sign. Within one oxidation state, the 2708 changes were off by 67% of their measured mean size, and 92% of the 1736 of a power of ten or more had the right sign. The check of ωB97M-V, whose marks were 2 powers of ten, 50% and 85%, was missed. For the 172 with a ligand that we class, like this one, as binding by two donors, the mean error was +2.3, with a standard deviation of 1.8. For the 77 with this case's charges, the mean error was +2.1, with a standard deviation of 2.1. For the 43 with this ion, the mean error was +3.4, with a standard deviation of 2.5. Too few have this ligand to give an error for those.", "scatter": "Independent searches of one solute's outer waters scatter by about 6 kJ/mol, which here is a standard deviation of about 1.3 in the value.", "log₁₀ K of binding": {"ωB97M-V": 7.0, "PBE0-D3(BJ)": 8.2, "r²SCAN-D4": 7.6}, "agreement": "The 3 methods agree in sign, and span 1.2, or 17% of ωB97M-V's value. They share the structures and the model of the water, whose errors aren't in that spread."}, {"model": "with no outer waters", "equation": "[Ni(H₂O)₆]²⁺ + SO₃²⁻ ⇌ [Ni(SO₃)(H₂O)₅] + H₂O", "known_error": "Against 553 binding constants that were measured, or follow from measured constants, ωB97M-V's values with no outer waters were 9.3 powers of ten off on average (185% of their mean size), with a mean error of +9.3. The other methods' average misses were: PBE0-D3(BJ) 10.0, r²SCAN-D4 10.1, LC-ωPBE-D3(BJ) 10.4, CCSD(T) 9.1 (on 188). Between like-charged cases that differ only in the ion or the ligand, the 2741 changes were off by 121% of their measured mean size, and 93% of the 1754 of a power of ten or more had the right sign. Within one oxidation state, the 2708 changes were off by 120% of their measured mean size, and 93% of the 1736 of a power of ten or more had the right sign. The check of ωB97M-V, whose marks were 2 powers of ten, 50% and 85%, was missed. For the 172 with a ligand that we class, like this one, as binding by two donors, the mean error was +9.8, with a standard deviation of 4.6. For the 77 with this case's charges, the mean error was +10.2, with a standard deviation of 3.4. For the 43 with this ion, the mean error was +9.3, with a standard deviation of 5.4. Too few have this ligand to give an error for those.", "log₁₀ K of binding": {"ωB97M-V": 16.5, "PBE0-D3(BJ)": 17.7, "r²SCAN-D4": 18.8, "LC-ωPBE-D3(BJ)": 17.0}, "agreement": "The 4 methods agree in sign, and span 2.3, or 14% of ωB97M-V's value. They share the structures and the model of the water, whose errors aren't in that spread.", "in_another_continuum": {"ωB97M-V in C-PCM": 23.7}}], "free_energy's_parts_kJ_per_mol": {"ωB97M-V energy in a vacuum": -1744.0, "ωB97M-V SMD solvation": 1633.7, "B3LYP-D4 nuclear motion, with spin and symmetry": 16.2, "total with no outer waters": -94.1, "ωB97M-V change to the model with outer waters": 54.4, "total with 12 outer waters": -39.8}, "species": [{"species": "[Ni(H₂O)₆]²⁺", "spin": "triplet", "spins_tried": ["triplet"], "ωB97M-V_⟨S²⟩": 2.003, "coordination_number": 6, "shape": "octahedral", "bonds_to_the_centre": [{"donor": "H₂O", "B3LYP-D4_lengths_Å": [2.083, 2.084, 2.085, 2.086, 2.086, 2.088], "ωB97M-V_bond_orders": [0.17, 0.17, 0.17, 0.17, 0.17, 0.16]}], "ωB97M-V_charges_e": {"Ni": 1.42, "H₂O, on average": 0.1}, "ωB97M-V_spin_on_the_centre": 1.78, "most_positive_proton": {"on": "O", "ωB97M-V_charge_e": 0.436, "B3LYP-D4_bond_length_Å": 0.972}, "ωB97M-V_levels_eV": {"highest filled": -11.33, "lowest empty": 0.349}, "ωB97M-V_dipole_D": 3.65, "ωB97M-V_SMD_solvation_energy_kJ_per_mol": -916.6, "B3LYP-D4_zero_point_energy_kJ_per_mol": 390.5, "B3LYP-D4_symmetric_stretch_of_the_bonds_to_the_centre_cm⁻¹": 361, "symmetry_number": 24, "searched": {"relaxations by the learned potential": 264, "constitutions ranked by DFT": 7, "forms that DFT began to relax": 5}, "its_clusters_with_outer_waters": [{"hydrogen_bonds_given_to_the_outer_waters": 12, "hydrogen_bonds_taken_from_them": 6, "ωB97M-V_charge_on_them_e": 0.51, "B3LYP-D4_bonds_to_the_centre_Å": {"H₂O": [2.1, 2.103, 2.104, 2.112, 2.113, 2.114]}, "ωB97M-V_chemical_potential_less_that_with_no_outer_waters_kJ_per_mol": -19.2}, {"hydrogen_bonds_given_to_the_outer_waters": 12, "hydrogen_bonds_taken_from_them": 5, "ωB97M-V_charge_on_them_e": 0.55, "B3LYP-D4_bonds_to_the_centre_Å": {"H₂O": [2.098, 2.099, 2.101, 2.102, 2.119, 2.124]}, "ωB97M-V_chemical_potential_less_that_with_no_outer_waters_kJ_per_mol": -19.9}, {"hydrogen_bonds_given_to_the_outer_waters": 12, "hydrogen_bonds_taken_from_them": 5, "ωB97M-V_charge_on_them_e": 0.56, "B3LYP-D4_bonds_to_the_centre_Å": {"H₂O": [2.079, 2.094, 2.108, 2.108, 2.121, 2.14]}, "ωB97M-V_chemical_potential_less_that_with_no_outer_waters_kJ_per_mol": -19.3}]}, {"species": "SO₃²⁻", "spin": "singlet", "ωB97M-V_most_negative_donor's_charge_e": -1.2, "ωB97M-V_levels_eV": {"highest filled": -7.497, "lowest empty": 1.403}, "ωB97M-V_dipole_D": 2.82, "ωB97M-V_SMD_solvation_energy_kJ_per_mol": -1006.7, "B3LYP-D4_zero_point_energy_kJ_per_mol": 24.2, "symmetry_number": 3, "searched": {"relaxations by the learned potential": 176, "constitutions ranked by DFT": 1, "forms that DFT began to relax": 4}, "its_clusters_with_outer_waters": [{"hydrogen_bonds_given_to_the_outer_waters": 0, "hydrogen_bonds_taken_from_them": 9, "ωB97M-V_charge_on_them_e": -0.74, "ωB97M-V_chemical_potential_less_that_with_no_outer_waters_kJ_per_mol": -51.6}, {"hydrogen_bonds_given_to_the_outer_waters": 0, "hydrogen_bonds_taken_from_them": 8, "ωB97M-V_charge_on_them_e": -0.67, "ωB97M-V_chemical_potential_less_that_with_no_outer_waters_kJ_per_mol": -49.1}, {"hydrogen_bonds_given_to_the_outer_waters": 0, "hydrogen_bonds_taken_from_them": 9, "ωB97M-V_charge_on_them_e": -0.72, "ωB97M-V_chemical_potential_less_that_with_no_outer_waters_kJ_per_mol": -54.0}]}, {"species": "[Ni(SO₃)(H₂O)₅]", "spin": "triplet", "spins_tried": ["triplet"], "ωB97M-V_⟨S²⟩": 2.003, "coordination_number": 6, "shape": "octahedral", "opposite_each_other": ["H₂O and H₂O", "H₂O and H₂O", "H₂O and O of SO₃"], "bonds_to_the_centre": [{"donor": "O of SO₃", "B3LYP-D4_lengths_Å": [2.037], "ωB97M-V_bond_orders": [0.23]}, {"donor": "H₂O", "B3LYP-D4_lengths_Å": [2.09, 2.094, 2.112, 2.116, 2.117], "ωB97M-V_bond_orders": [0.17, 0.17, 0.15, 0.15, 0.14]}], "ωB97M-V_charges_e": {"Ni": 1.37, "SO₃": -1.56, "H₂O, on average": 0.04}, "ωB97M-V_spin_on_the_centre": 1.77, "most_positive_proton": {"on": "O", "ωB97M-V_charge_e": 0.432, "B3LYP-D4_bond_length_Å": 0.971}, "ωB97M-V_levels_eV": {"highest filled": -8.483, "lowest empty": 0.61}, "ωB97M-V_dipole_D": 20.17, "ωB97M-V_SMD_solvation_energy_kJ_per_mol": -258.8, "B3LYP-D4_zero_point_energy_kJ_per_mol": 354.6, "symmetry_number": 4, "searched": {"relaxations by the learned potential": 220, "constitutions ranked by DFT": 32, "forms that DFT began to relax": 9}, "other_forms": [{"form": "[Ni(SO₃)(H₂O)₄]", "spin": "triplet", "shape": "octahedral", "donors": {"O of SO₃": 2, "H₂O": 4}, "free_energy_above_it_with_no_outer_waters_kJ_per_mol": {"ωB97M-V": 1.9, "PBE0-D3(BJ)": 8.4, "r²SCAN-D4": 8.5, "LC-ωPBE-D3(BJ)": 3.4}}], "B3LYP-D4_harmonic_wavenumbers_cm⁻¹": "27i 36 60 66 100 103 117 134 138 144 157 167 186 255 256 278 287 327 335 340 360 416 431 436 450 458 464 470 558 566 575 602 629 640 831 864 920 1018 1052 1574 1578 1579 1592 1605 2883 2908 3748 3750 3752 3796 3799 3823 3824 3827", "B3LYP-D4_atoms_Å": "Ni 0.000 0.000 0.000; O -1.818 -0.815 0.426; S -2.070 -2.346 0.616; O -1.068 -2.771 1.706; O -1.565 -2.986 -0.689; O 0.972 -1.180 1.431; O 0.369 -1.435 -1.474; O 1.853 0.924 -0.439; O -0.424 1.528 1.395; O -0.837 1.245 -1.492; H 0.251 -1.858 1.646; H 1.129 -0.689 2.252; H -0.324 -2.142 -1.259; H 1.233 -1.863 -1.364; H 1.784 1.877 -0.613; H 2.509 0.841 0.273; H 0.343 1.812 1.920; H -1.080 1.227 2.044; H -1.729 1.553 -1.264; H -0.944 0.766 -2.330", "its_clusters_with_outer_waters": [{"hydrogen_bonds_given_to_the_outer_waters": 6, "hydrogen_bonds_taken_from_them": 6, "ωB97M-V_charge_on_them_e": 0.04, "B3LYP-D4_bonds_to_the_centre_Å": {"O of SO₃": [2.103], "H₂O": [2.092, 2.094, 2.095, 2.109, 2.119]}, "ωB97M-V_chemical_potential_less_that_with_no_outer_waters_kJ_per_mol": -25.7}], "the_first_cluster's_B3LYP-D4_atoms_Å": "Ni 0.000 0.000 0.000; O -2.058 -0.418 0.108; S -2.663 -1.870 0.143; O -1.947 -2.523 1.345; O -2.086 -2.557 -1.092; O 0.214 -0.980 1.855; O 0.498 -1.790 -0.966; O 2.074 0.430 0.055; O -0.345 1.900 0.814; O -0.192 0.822 -1.914; H -0.520 -1.643 1.768; H -0.056 -0.447 2.638; H -0.364 -2.261 -1.087; H 1.035 -2.355 -0.357; H 2.374 0.877 -0.752; H 2.244 1.067 0.792; H 0.421 2.148 1.382; H -1.143 1.898 1.394; H -0.718 1.636 -1.882; H -0.719 0.190 -2.486; O -0.412 -4.763 1.175; H -1.026 -3.987 1.219; H -0.557 -5.247 2.002; O -3.904 0.563 -3.732; H -3.754 1.007 -2.862; H -3.786 1.258 -4.397; O 1.844 -3.186 0.989; H 1.115 -3.840 1.121; H 1.587 -2.441 1.563; O -0.988 0.189 4.095; H -1.603 0.698 3.512; H -1.444 -0.678 4.216; O -2.579 1.322 2.215; H -2.618 0.630 1.517; H -3.480 1.725 2.280; O -1.618 -0.951 -3.318; H -2.444 -0.470 -3.557; H -1.874 -1.547 -2.577; O -3.413 1.517 -1.210; H -2.882 2.321 -1.109; H -2.902 0.801 -0.748; O -2.331 -2.228 4.034; H -3.268 -2.143 4.266; H -2.315 -2.333 3.051; O -5.911 1.857 -0.138; H -6.381 1.013 -0.216; H -5.026 1.699 -0.552; O -5.091 2.380 2.412; H -5.093 3.343 2.520; H -5.458 2.221 1.506; O 2.024 2.152 2.160; H 1.926 1.761 3.070; H 2.546 2.961 2.263; O 1.588 0.966 4.547; H 0.641 0.694 4.471; H 1.626 1.555 5.316"}], "run_times": ["a search by a learned potential (OrbMol-v2, with a cheap continuum), with single points by B3LYP-D4 in C-PCM water in PySCF, 3 runs (3 to 19 atoms): 18 to 114 s each on 8 vCPUs (AMD EPYC, Intel Xeon).", "relaxation of the likeliest forms by B3LYP-D4 in C-PCM water, in PySCF, 3 runs (19 to 20 atoms): 188 to 1,482 s each on 8 vCPUs (AMD EPYC, Intel Xeon).", "a search by a learned potential (OrbMol-v2, with a cheap continuum), with single points and forces by B3LYP-D4 in C-PCM water in PySCF (19 atoms): 189 s on 8 vCPUs (AMD EPYC).", "relaxation of the likeliest forms by B3LYP-D4 in C-PCM water, in PySCF, 2 runs (3 to 4 atoms): 17 to 356 s each on 4 vCPUs (AMD EPYC).", "vibrations by B3LYP-D4 in C-PCM water, in PySCF, 2 runs (3 to 4 atoms): 5 to 20 s each on 4 vCPUs (AMD EPYC).", "def2-TZVPD single points in PySCF, in four functionals in SMD water, and in ωB97M-V also in C-PCM and a vacuum, 11 runs (3 to 20 atoms): 11 to 1,193 s each on 4 vCPUs (AMD EPYC, Intel Xeon).", "vibrations by B3LYP-D4 in C-PCM water, in PySCF, 4 runs (17 to 20 atoms): 258 to 596 s each on 16 vCPUs (AMD EPYC, Intel Xeon).", "a search of outer waters by a learned potential (OrbMol-v2, with a cheap continuum), 7 runs (40 to 56 atoms): 334 to 1,621 s each on 32 vCPUs (AMD EPYC, Intel Xeon).", "relaxation with outer waters by B3LYP-D4 in C-PCM water, in PySCF, 6 runs (40 to 55 atoms): 340 to 1,260 s each on 16 vCPUs (AMD EPYC, Intel Xeon).", "vibrations with outer waters by B3LYP-D4 in C-PCM water, in PySCF, 16 runs (40 to 56 atoms): 1,008 to 4,285 s each on 32 vCPUs (AMD EPYC, Intel Xeon).", "def2-TZVPD single points in PySCF, in three functionals in SMD water, 3 runs (55 atoms): 1,381 to 1,486 s each on 16 vCPUs (AMD EPYC, Intel Xeon).", "def2-TZVPD single points in PySCF, in three functionals in SMD water, 3 runs (40 atoms): 898 to 1,031 s each on 8 vCPUs (AMD EPYC).", "a search by a learned potential (OrbMol-v2, with a cheap continuum), with single points and forces by B3LYP-D4 in C-PCM water in PySCF (20 atoms): 823 s on 16 vCPUs (Intel Xeon).", "relaxation with outer waters by B3LYP-D4 in C-PCM water, in PySCF (56 atoms): 1,306 s on 32 vCPUs (AMD EPYC).", "def2-TZVPD single points in PySCF, in three functionals in SMD water (56 atoms): 1,093 s on 32 vCPUs (Intel Xeon)."]}